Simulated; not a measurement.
{"formula": "TaNbFe4", "space_group": "F-43m", "property": "orbital make-up of the electronic states", "method": {"name": "r²SCAN, with Löwdin's projections of the states", "program": "our DFT code", "known_error": "In our tests on 61 crystals, our DFT code and VASP agreed within 0.05 eV on a centre and 1 point on a share nine times in ten, but another choice of orbitals often changes a share by 10 to 60% of itself, and typically moves a centre by 0.1 eV, or by 0.3 for an early metal's d and 0.7 for a metal's p."}, "notes": ["Our DFT code projects the states on free atoms' orbitals, made orthogonal by Löwdin's method, and our own script averages over energy, so counts and shares are approximate.", "A shell's centre is the mean energy of the middle 80% of its filled states, over all its element's atoms, and its marks are the means around their 10% and 90% points. Its count includes its share of the bonds, so a formally empty shell has one too.", "Energies are from the Fermi level, and states are counted down to −12 eV, or −17 for Ta 5d and Nb 4d. A shell may have gaps between its marks, so its centre is a mean and needn't be a level. Weight in a distant band can pull a mark far out, and the centre too.", "Densities of states are of both spins, and are converged to about 5%, except beside narrow peaks and in dips. Those at the Fermi level are averaged over about 0.1 eV, so beside a steep edge they take in its tail.", "The rest of the states lies in shells that aren't named, such as most elements' outer s, or in no orbital, as between the atoms. Most metals' empty p shells aren't projected on, so their neighbours' counts and shares take in part of that weight.", "These states are calculated without spin–orbit coupling, which would split Ta 5d.", "The remaining notes are on the crystal's structure and ground state.", "r²SCAN puts the magnetic metals Cr, Fe and Co too low in energy beside many of their compounds, so one that has been made can seem unstable, most of all where that element is among its competing phases.", "r²SCAN can give a metal moments that are too large, or that the real one lacks, and can choose the wrong order."], "structure": {"cell": {"a": 6.874}, "sites": [["Ta", "4a", 0, 0, 0], ["Nb", "4c", 0.25, 0.25, 0.25], ["Fe", "16e", 0.6249, 0.6249, 0.6249]], "relaxed_in": "r²SCAN", "starting_structure": "a calculated one from the Alexandria database"}, "values": {"filled_shells": {"Ta 5d": {"electrons_per_atom": 4.1, "centre_eV": -2.43, "lower_mark_eV": -4.7, "upper_mark_eV": -0.4}, "Nb 4d": {"electrons_per_atom": 4.4, "centre_eV": -2.4, "lower_mark_eV": -4.9, "upper_mark_eV": -0.3}, "Fe 3d": {"electrons_per_atom": 6.7, "centre_eV": -2.7, "lower_mark_eV": -4.6, "upper_mark_eV": -1.0}}, "states_at_the_fermi_level_per_eV_per_atom": 1.04, "mean_states_per_eV_per_atom_in_ranges_from_the_fermi_level": {"−1.5 to 0 eV": 1.02, "−0.3 to 0 eV": 0.98, "0 to 0.3 eV": 0.96, "0 to 1.5 eV": 0.98}, "shares_at_the_fermi_level_percent": {"Fe 3d": 40, "Nb 4d": 30, "Ta 5d": 23, "the rest": 8}, "states_at_the_fermi_level_per_eV_per_atom_of_its_element": {"Ta 5d": 1.43, "Nb 4d": 1.86, "Fe 3d": 0.62}}, "ground_state": {"method": "r²SCAN", "program": "our DFT code", "energy_above_hull_meV_per_atom": 6, "magnetic_order": "ferromagnetic"}, "notes_on_the_results": {"notes": ["Within 1.5 eV of the Fermi level the density of states, per eV and atom and averaged over about 0.1 eV, is highest (1.84) at −1.40 eV. Within 1.5 eV of the Fermi level it is lowest (0.40) at −0.65 eV."]}, "run_times": {"this_property": ["Our DFT code, r²SCAN single point with density of states (6 atoms, 9×9×9 k-mesh, 17×17×17 k-mesh for the density of states, spin-polarised): 69 s on 4 vCPUs (AMD EPYC)."]}}